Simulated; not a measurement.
{"material": "amorphous SiO₂/largely crystalline HfO₂ with an oxide layer of 75% Lu and 25% Ca", "family": "dipole layers between amorphous silica and largely crystalline hafnia", "design": {"dopant": "Ca", "codopant": "Lu", "share": 75}, "added_cations_1e14_per_cm2": {"Ca": 1.81, "Lu": 5.44}, "method": "Learned potentials made this structure. NEP89 quenched the two films, and PET-MAD relaxed them, and then, with every mass set to 25 u, melted the middle of the stack at 5000 K, held it at 3200 K for 4.5 ps, cooled it to 1400 K in 9 ps and then to 100 K, and relaxed it. r²SCAN at 500 eV (PAW, Γ point, dipole correction) then relaxed it for up to 12 steps, towards 0.12 eV/Å. Atoms tagged 0 stayed where the potentials put them, and those tagged 2 moved as one body. The undoped stacks' and crystalline oxides' values were calculated beforehand in the DFT code, with the same PAW files. A threshold shift is the vacuum step of a blank, which is the same stack with a layer of HfO₂, less this stack's.", "check_against_measurements": "This method missed its check: for six elements, differences between mean shifts were 0.32 V off, where 0.25 was allowed and predicting no change gives 0.44. That supports a large change's direction, and not its size. The other quantities are unchecked. No measured shift was compared for Ca. No measured shift was compared for Lu.", "limits": "There is no silicon channel, gate metal or fixed charge, and the layer was put at the interface by hand. The potentials have no explicit long-range electrostatics. PET-MAD's energies favour large dipoles more than r²SCAN's do, so it probably exaggerates differences between layers. The slab's free faces can set its gap. The melt's height is fixed by an assumed volume for each oxide, which the added thickness mostly repeats.", "note": "This is one small glass. Its step scatters from glass to glass by 0.6 to 1.2 V, depending on the layer, so only the mean of many is a prediction. A state's shares are as the DFT code divides it among the atoms, and another division would give other shares.", "zero_of_the_shifts": "The blank only adds HfO₂ to HfO₂, which should shift nothing, yet its vacuum step lies 0.26 ± 0.05 V from that of the stack with no layer, for an unknown cause. So the zero of these shifts is unsure by about that much, and those from the blank were mostly more negative than the measured ones.", "threshold_shift_of_all_cells_V": {"mean": -0.442, "standard_error": 0.078, "cells": 128, "mean_from_the_stack_with_no_layer": -0.178}, "r2SCAN": {"vacuum_step_hafnia_less_silica_eV": -1.478, "slab_gap_eV": 4.041, "highest_filled_state_shares": {"Si": 0.01, "O": 0.89, "Hf": 0.03, "Ca": 0.0, "Lu": 0.07}, "lowest_empty_state_shares": {"Si": 0.01, "O": 0.41, "Hf": 0.57, "Ca": 0.0, "Lu": 0.01}, "threshold_shift_V": -0.138, "largest_force_left_eV_per_angstrom": 0.36, "dopants": {"Ca": {"effective_coordination_number": 5.12, "oxygen_bond_angstrom": 2.372, "share_of_its_oxygens_on_Si": 0.82, "share_of_its_oxygens_on_Hf": 0.36}, "Lu": {"effective_coordination_number": 4.8, "oxygen_bond_angstrom": 2.173, "share_of_its_oxygens_on_Si": 0.54, "share_of_its_oxygens_on_Hf": 0.54}}, "Si_O_Si_bridges": 38, "oxygens_on_one_Si": 20, "O_O_bonds": 0}, "structure_from_the_learned_potentials": {"cell_angstrom": [10.5, 10.5, 29.0], "elements": "Si O Si O O O O O O Si O O O O Si Si O Si O Si O O O O Si O Si Si O O Si O O Si Si Si O O O Si O Si O O O Si Si Si Si O O O O O O O O O O O Si Si O O Si O O Si O O O O Hf O O O O O O O O O O O Hf Hf Hf O Hf O O O O O Hf Hf O O Hf O Hf O O O Hf O O O O Hf Hf O O Hf O O O O Hf Hf O O Hf Hf O O Hf O O Hf O O O Hf Hf O O O Hf O Hf O Hf O O O Ca O Lu O Lu O O O O O O O Ca Lu Lu Lu Lu", "tags": "1110101011001010111000011000011000001001101011011110011011100010000111001111212221121112122211122121222212112221222121112112111221111221122122221111111111111111111", "positions_angstrom": [[6.865, 8.89, 10.885], [8.11, 5.837, 12.95], [2.726, 8.542, 11.841], [9.895, 1.526, 6.306], [9.894, 7.905, 15.113], [2.95, 8.216, 5.584], [3.689, 8.236, 13.087], [3.954, 6.67, 9.008], [9.216, 9.983, 13.445], [8.295, 6.279, 11.446], [7.539, 0.433, 5.537], [5.524, 9.154, 5.509], [1.623, 7.376, 11.729], [8.316, 4.594, 7.949], [3.492, 7.704, 14.622], [4.426, 3.384, 8.832], [3.612, 2.249, 12.726], [7.256, 4.434, 9.169], [1.804, 2.353, 10.826], [0.412, 2.685, 6.849], [1.203, 8.597, 7.495], [1.874, 0.763, 8.473], [1.94, 2.366, 6.432], [7.446, 5.694, 10.172], [1.706, 7.408, 19.993], [10.326, 4.081, 6.284], [7.068, 9.426, 5.979], [8.041, 10.284, 8.578], [0.317, 2.795, 8.478], [5.936, 8.161, 9.778], [2.123, 2.762, 12.441], [9.375, 7.399, 7.529], [2.1, 6.208, 7.078], [9.219, 7.242, 5.912], [4.06, 9.236, 6.238], [2.875, 1.327, 7.283], [8.027, 7.894, 11.364], [3.12, 4.274, 8.503], [8.546, 5.795, 5.587], [9.698, 9.491, 14.953], [6.022, 9.52, 12.082], [1.636, 7.568, 6.305], [7.313, 6.96, 16.066], [5.764, 4.244, 8.478], [7.36, 3.164, 10.202], [6.132, 2.98, 11.268], [8.265, 1.59, 6.414], [4.446, 8.167, 9.219], [0.619, 6.811, 10.597], [4.766, 2.713, 10.285], [7.598, 10.134, 10.102], [0.289, 7.352, 5.379], [3.415, 0.221, 6.239], [9.88, 5.99, 11.137], [3.554, 8.832, 10.427], [9.588, 9.929, 8.243], [5.804, 4.156, 12.276], [6.22, 1.638, 12.206], [9.918, 6.316, 17.75], [7.849, 1.303, 7.993], [10.303, 8.498, 8.292], [2.657, 5.803, 8.553], [1.453, 5.887, 9.593], [7.112, 9.356, 7.611], [8.732, 4.411, 6.405], [4.313, 8.902, 7.79], [8.168, 8.371, 5.378], [0.929, 1.705, 9.533], [10.319, 0.881, 10.321], [0.076, 8.138, 9.831], [4.19, 2.051, 7.929], [7.878, 3.098, 5.913], [5.814, 5.53, 16.038], [3.822, 1.238, 15.179], [5.277, 6.091, 17.955], [6.966, 4.279, 17.48], [0.589, 4.237, 23.622], [4.774, 3.189, 19.015], [4.09, 4.237, 23.622], [0.59, 9.486, 23.622], [9.342, 1.828, 21.612], [4.087, 0.605, 19.956], [2.627, 0.673, 17.474], [7.59, 9.485, 23.621], [7.187, 8.749, 16.872], [4.489, 10.358, 16.52], [5.902, 1.457, 19.466], [4.091, 9.486, 23.622], [3.537, 4.685, 18.155], [5.841, 9.803, 21.802], [5.838, 1.83, 21.612], [9.341, 9.802, 21.801], [7.334, 2.957, 19.72], [4.727, 6.731, 14.913], [0.361, 4.502, 17.601], [2.339, 8.335, 23.193], [4.087, 7.046, 23.56], [1.402, 3.018, 16.238], [9.341, 3.086, 23.194], [2.961, 7.814, 19.103], [4.091, 5.671, 22.092], [7.592, 4.236, 23.622], [7.593, 7.044, 23.562], [4.092, 1.796, 23.569], [9.188, 1.915, 19.415], [2.34, 4.555, 21.804], [4.271, 5.581, 20.012], [2.097, 6.899, 14.756], [9.341, 4.55, 21.8], [5.841, 3.085, 23.195], [9.341, 8.335, 23.193], [7.626, 5.957, 19.981], [0.59, 7.044, 23.566], [4.092, 0.424, 22.096], [2.334, 7.081, 21.608], [2.024, 5.665, 17.284], [0.591, 1.795, 23.568], [4.127, 4.29, 16.191], [7.306, 2.518, 16.508], [1.869, 1.295, 15.552], [2.342, 1.833, 21.614], [5.948, 1.28, 17.416], [9.324, 7.154, 19.416], [2.34, 3.087, 23.197], [0.542, 0.936, 19.828], [2.081, 3.424, 18.754], [2.348, 1.547, 19.309], [5.842, 4.553, 21.804], [5.841, 7.079, 21.61], [6.309, 4.602, 19.318], [6.806, 1.681, 14.794], [0.856, 5.993, 19.988], [5.903, 9.572, 15.356], [7.592, 0.421, 22.095], [0.59, 5.672, 22.092], [6.891, 4.195, 15.042], [0.486, 8.42, 19.692], [7.59, 1.794, 23.564], [0.592, 0.423, 22.095], [9.903, 3.684, 19.1], [7.593, 5.67, 22.093], [9.344, 7.078, 21.61], [5.84, 8.336, 23.192], [2.342, 9.807, 21.805], [3.285, 8.879, 15.766], [1.923, 4.256, 12.945], [1.235, 7.815, 16.665], [8.136, 8.443, 18.581], [5.022, 7.636, 19.44], [0.573, 10.22, 15.4], [7.036, 10.424, 13.751], [10.368, 4.846, 15.597], [2.117, 10.0, 12.07], [1.155, 1.797, 13.442], [5.467, 9.111, 17.946], [8.884, 1.838, 17.414], [8.407, 9.953, 15.818], [7.6, 0.495, 19.966], [4.267, 0.607, 11.38], [0.244, 0.314, 12.224], [5.31, 2.939, 13.911], [8.844, 6.042, 14.852], [1.951, 4.82, 14.964]]}, "structure_after_r2SCAN": {"cell_angstrom": [10.5, 10.5, 29.0], "elements": "Si O Si O O O O O O Si O O O O Si Si O Si O Si O O O O Si O Si Si O O Si O O Si Si Si O O O Si O Si O O O Si Si Si Si O O O O O O O O O O O Si Si O O Si O O Si O O O O Hf O O O O O O O O O O O Hf Hf Hf O Hf O O O O O Hf Hf O O Hf O Hf O O O Hf O O O O Hf Hf O O Hf O O O O Hf Hf O O Hf Hf O O Hf O O Hf O O O Hf Hf O O O Hf O Hf O Hf O O O Ca O Lu O Lu O O O O O O O Ca Lu Lu Lu Lu", "tags": "1110101011001010111000011000011000001001101011011110011011100010000111001111212221121112122211122121222212112221222121112112111221111221122122221111111111111111111", "positions_angstrom": [[6.842, 8.885, 10.893], [7.9, 5.772, 12.831], [2.482, 8.611, 11.726], [9.895, 1.526, 6.306], [9.273, 7.995, 14.99], [2.95, 8.216, 5.584], [3.292, 8.591, 13.118], [3.954, 6.67, 9.008], [8.705, 10.147, 13.378], [8.247, 6.292, 11.387], [7.539, 0.433, 5.537], [5.524, 9.154, 5.509], [1.671, 7.229, 11.635], [8.316, 4.594, 7.949], [2.964, 7.874, 14.55], [4.426, 3.384, 8.832], [3.508, 1.721, 12.619], [7.244, 4.464, 9.16], [1.748, 2.359, 10.818], [0.412, 2.685, 6.849], [1.203, 8.597, 7.495], [1.874, 0.763, 8.473], [1.94, 2.366, 6.432], [7.414, 5.784, 10.081], [0.987, 7.574, 19.922], [10.326, 4.081, 6.284], [7.068, 9.426, 5.979], [8.041, 10.284, 8.578], [0.317, 2.795, 8.478], [5.903, 8.189, 9.773], [2.085, 2.437, 12.447], [9.375, 7.399, 7.529], [2.1, 6.208, 7.078], [9.219, 7.242, 5.912], [4.06, 9.236, 6.238], [2.875, 1.327, 7.283], [8.041, 7.919, 11.346], [3.12, 4.274, 8.503], [8.546, 5.795, 5.587], [9.114, 9.584, 14.866], [5.916, 9.46, 12.051], [1.636, 7.568, 6.305], [6.668, 7.153, 16.046], [5.764, 4.244, 8.478], [7.343, 3.266, 10.271], [6.087, 2.992, 11.285], [8.265, 1.59, 6.414], [4.411, 8.173, 9.224], [0.582, 6.738, 10.554], [4.749, 2.706, 10.267], [7.574, 10.133, 10.105], [0.289, 7.352, 5.379], [3.415, 0.221, 6.239], [9.84, 5.953, 11.158], [3.481, 8.861, 10.401], [9.588, 9.929, 8.243], [5.554, 4.128, 12.251], [6.248, 1.588, 12.051], [9.206, 6.424, 17.657], [7.849, 1.303, 7.993], [10.303, 8.498, 8.292], [2.657, 5.803, 8.553], [1.392, 5.822, 9.527], [7.112, 9.356, 7.611], [8.732, 4.411, 6.405], [4.313, 8.902, 7.79], [8.168, 8.371, 5.378], [0.898, 1.704, 9.524], [10.158, 0.991, 10.21], [0.037, 8.081, 9.821], [4.19, 2.051, 7.929], [7.878, 3.098, 5.913], [5.202, 5.722, 16.044], [3.138, 1.442, 15.218], [4.6, 6.263, 17.93], [6.263, 4.424, 17.462], [-0.156, 4.416, 23.554], [4.073, 3.367, 18.982], [3.346, 4.417, 23.554], [-0.155, 9.666, 23.554], [8.597, 2.007, 21.545], [3.356, 0.769, 19.9], [1.908, 0.795, 17.45], [6.846, 9.665, 23.554], [6.544, 8.94, 16.809], [3.848, 10.529, 16.462], [5.169, 1.629, 19.411], [3.347, 9.665, 23.554], [2.851, 4.847, 18.138], [5.096, 9.982, 21.734], [5.094, 2.009, 21.545], [8.597, 9.982, 21.734], [6.628, 3.121, 19.694], [4.181, 6.862, 14.805], [-0.296, 4.641, 17.501], [1.595, 8.515, 23.125], [3.342, 7.225, 23.492], [0.722, 3.141, 16.164], [8.597, 3.266, 23.127], [2.248, 7.991, 19.041], [3.346, 5.85, 22.024], [6.848, 4.416, 23.555], [6.848, 7.224, 23.495], [3.347, 1.975, 23.501], [8.463, 2.065, 19.337], [1.596, 4.734, 21.736], [3.512, 5.76, 19.954], [1.594, 7.006, 14.586], [8.597, 4.73, 21.732], [5.096, 3.265, 23.128], [8.597, 8.514, 23.125], [6.904, 6.152, 19.914], [-0.154, 7.224, 23.498], [3.347, 0.603, 22.029], [1.59, 7.261, 21.54], [1.375, 5.807, 17.183], [-0.153, 1.975, 23.5], [3.49, 4.475, 16.15], [6.591, 2.697, 16.446], [1.214, 1.406, 15.543], [1.598, 2.013, 21.546], [5.232, 1.476, 17.373], [8.629, 7.29, 19.323], [1.596, 3.267, 23.129], [-0.192, 1.102, 19.767], [1.382, 3.577, 18.676], [1.615, 1.693, 19.244], [5.097, 4.733, 21.736], [5.097, 7.258, 21.542], [5.611, 4.76, 19.292], [6.043, 1.912, 14.737], [0.152, 6.148, 19.903], [5.279, 9.797, 15.323], [6.847, 0.6, 22.027], [-0.154, 5.852, 22.024], [6.338, 4.456, 15.019], [-0.241, 8.576, 19.659], [6.846, 1.974, 23.496], [-0.152, 0.602, 22.028], [9.2, 3.807, 18.972], [6.848, 5.849, 22.025], [8.599, 7.258, 21.542], [5.096, 8.515, 23.124], [1.597, 9.986, 21.737], [2.69, 8.982, 15.743], [2.338, 3.851, 13.227], [0.617, 7.935, 16.481], [7.523, 8.63, 18.492], [4.316, 7.823, 19.378], [-0.013, 10.262, 15.393], [6.545, 10.641, 13.735], [9.85, 5.037, 15.477], [1.561, 9.891, 11.718], [0.862, 1.711, 13.319], [4.822, 9.295, 17.906], [8.136, 1.944, 17.339], [7.81, 10.079, 15.702], [6.856, 0.657, 19.9], [4.409, 0.539, 11.047], [-0.211, 0.295, 12.092], [4.592, 3.209, 13.836], [8.195, 6.095, 14.832], [1.52, 4.909, 14.954]]}, "run_times": ["melt and quench of 2 cells with the learned potential PET-MAD, 64 runs (163 atoms): 2,431 to 6,362 s each on 4 vCPUs (AMD EPYC, Intel Xeon).", "r²SCAN relaxation, 128 runs (163 atoms): 152 to 1,458 s each on 16 vCPUs (AMD EPYC, Intel Xeon).", "HSE06 single point, 4 runs (163 atoms): 861 to 1,273 s each on 16 vCPUs (AMD EPYC, Intel Xeon)."]}